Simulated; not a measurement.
{"formula": "CoGa3", "space_group": "P4_2/mnm", "property": "Seebeck coefficient against doping and temperature", "of": {"carriers": "electrons"}, "method": {"name": "Boltzmann equation at a constant relaxation time, on HSE06's bands with spin–orbit coupling, as our own script fitted them to its levels and r²SCAN's", "program": "The DFT code and BoltzTraP2 26.3.1", "known_error": "In our tests on five undoped semimetals at 300 K, it had the wrong sign in two, and missed the measured coefficients by 8 to 79 μV/K, while it gave another, Fe₂VAl, a false gap of about 1 eV. In later tests with the DFT code on ScAs and WSi₂, whose bands overlap by over 1 eV, it had the right signs, and missed their small coefficients by up to 7 μV/K. Our only test on a doped crystal whose bands overlap by over 0.1 eV in r²SCAN was Cu₃SbSe₄, which is really a semiconductor, and there it missed measured coefficients by up to 370 μV/K."}, "notes": ["BoltzTraP2 interpolated the bands from 644 k-points that symmetry leaves distinct, and misses further points near the edges by about 7 meV.", "Each mass is that of one parabolic band with as many electrons and the same conductivity or Seebeck coefficient. Those are of the electrons alone, and count the undoped crystal's own among them.", "The values without an axis are for grains of all orientations side by side.", "While one sign of carrier conducts, the coefficient depends on how the relaxation time changes with energy, and not on its length. The second set of values has scattering in proportion to the density of states, which in doped crystals missed measurements by more, nearly always falling short, and sometimes had the wrong sign. Among undoped semimetals it had the measured sign in CoSi, NbP, NbAs, TaAs and ScAs, but on r²SCAN's bands not in Fe₂VAl.", "Doping only moves the Fermi level in the static crystal's bands, which is crude at 10²¹ per cm³. Phonon drag and polarons are left out, and whether the crystal can be so doped or so heated isn't calculated."], "caution": "Some of these results are doubtful; see the notes after them.", "values": {"seebeck_coefficient_microvolt_per_K": null}, "structure": {"cell": {"a": 6.179, "c": 6.404}, "sites": [["Co", "4f", 0.1561, 0.1561, 0], ["Ga", "4c", 0, 0.5, 0], ["Ga", "8j", 0.3481, 0.3481, 0.2578]], "relaxed_in": "r²SCAN", "starting_structure": "a measured one from the Crystallography Open Database"}, "ground_state": {"method": "r²SCAN", "program": "dft", "energy_above_hull_meV_per_atom": 0, "magnetic_order": "none"}, "notes_on_the_results": {"notes": ["The fit to HSE06's levels misses by more than our check allows. So the figures are only a guide, and aren't counted as this crystal's values.", "The bands are r²SCAN's, corrected by a fit to HSE06's own levels at 60 k-points. Near the edges the fit misses a point that is left out of it by about 37 meV, on average.", "The bands have an overlap of 0.83 eV, against an overlap of 0.65 eV in r²SCAN with spin–orbit coupling. A narrow gap or an overlap can change much with the method, and these results with it.", "Within 0.3 eV of their bottom, the conduction bands have minima at Γ (one valley), at Γ (one valley, 0.05 eV higher) and at Γ (one valley, 0.21 eV higher). Near the conduction band's bottom the fit misses one of HSE06's own levels by 93 meV, so a valley there may be only the fit's, and the electrons' masses and coefficients may be well off.", "If the real crystal has a gap, even HSE06 may leave it too narrow or closed, since the structure was relaxed without one, which can move the bonds that set it.", "The undoped crystal's own electrons and holes change the coefficient by 10 μV/K or more up to 10²¹ per cm³ at 300 K, up to 10²¹ at 600 K and up to 10²¹ at 900 K, and the second set's often at heavier doping and lower temperature too. Those values hang on the overlap, and on giving electrons and holes the same relaxation time.", "The undoped values hang on the overlap, and the coefficient above all on the assumption that electrons and holes have the same relaxation time.", "The highest power factor is sought among the dopings of 10¹⁷ to 10²¹ per cm³ that give the coefficient the carriers' own sign, and leave the Fermi level within 0.5 eV of the overlap. At 300, 600 and 900 K it is still rising at one of those limits. At 300, 600 and 900 K its coefficient is under 100 μV/K in size, so the carriers' own conduction of heat would leave a poor thermoelectric."]}, "run_times": {"this_property": ["r²SCAN+SOC single point with band energies, 16 runs (16 atoms, 200 k-points): from 25 s (bands at 8 k-points) to 69 s (bands at 64 k-points) on 16 vCPUs (AMD EPYC), summing to 13 min.", "Gaussian-process model of a hybrid's correction to the bands, 5 runs: 2 to 3 s each on 4 vCPUs, summing to 11 s.", "HSE06+SOC single point with band energies, 9 runs (16 atoms, 3×3×3 k-mesh, bands at 6 k-points, light settings): 4.6 to 6.0 min each on 32 vCPUs (AMD EPYC), summing to 49 min.", "BoltzTraP2, band interpolation and Boltzmann transport (16 atoms, 16 bands, 644 irreducible k-points): 13 s on 4 vCPUs (AMD EPYC).", "BoltzTraP2, band interpolation and search for valleys (16 atoms, 16 bands, 644 irreducible k-points): 12 s on 4 vCPUs (AMD EPYC).", "Together these used 29 vCPU-hours."]}}